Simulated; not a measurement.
{"series": "Metals through monolayer 1H-WSe₂ with one W vacancy", "what_changes": "the metal", "about": "These values are gathered from the members' own records, and the series may have further members that aren't given here. A pair of members is compared in the methods that have both. The methods disagree on it if two put it in opposite orders, each by more than any stated margin, and it's otherwise too close to tell if one is within that margin. Signs are counted likewise. A percentage is null where the mean size is within the margin. Agreement between methods doesn't show that they're right.", "quantities": [{"quantity": "the barrier for one neutral atom to pass through, from where it lands on the upper face (0 where it falls into the opening; a low one can hide a deep trap, as it leaves out the energy to get away), in eV", "methods_and_checks": ["Plane-wave PAW DFT in our DFT code, on a neutral, free-standing sheet. r²SCAN+rVV10 (in TaS₂ and NbS₂, rev-vdW-DF2) relaxed the minima and paths, which the learned potential PET-MAD-S 1.6 proposed, and the other functionals are single points at its structures. The barriers are unchecked, as we found no measured one for a metal's passage through a known opening. Against related measurements, mostly on supported sheets or bulk crystals, r²SCAN+rVV10 missed two of our marks. Taking a top under the free atom's energy plus 0.3 eV as passable, it gave 4 of 5 reported outcomes (3 of them inferred with DFT's help), but not the only one that was blocked, Au at bilayer silica. For K on graphene it gave a binding 46% (0.46 eV) stronger, and a height just over 7% lower, than those on graphite, against marks of 25% and 7%. It met our marks on 6 bond lengths in graphene's holes (1.2% off on average; 4 are EXAFS fits of N-doped carbon powders) and on adatoms' sites and magnetism (5 of 6 right, but not Co's site). The search can miss a lower path or minimum. A second one, with other random starts and twice the effort, moved 5 of 58 random cases' barriers by over 0.1 eV: one down by 0.4 eV (53%), and four up by 8 to 14%. Another learned potential led DFT to a barrier over 0.1 eV lower in 2 of 27 (by 4 to 5%), and to such a deeper minimum in 1 of 28 (by 7% of its binding). Cells about twice as large moved 10 barriers by 0.05 eV on average (1.5% of their mean, but 45% of the smallest), and their binding energies by up to 7%, though the cases that depend most on the k-mesh weren't among them. In 4 cases VASP, on the same structures, differed by up to 0.02 eV in the barrier (at most 8%) and up to 0.13 eV in the binding energy (29% of that one)."], "members": [{"member": "Li", "note": "A trap lies on the path, out of which the atom has to climb about 1.0 eV in r²SCAN+rVV10, more than the barrier from above. On the way from below the atom meets a trap, out of which it has to climb about 1.0 eV in r²SCAN+rVV10, more than the barrier from that side. A negative barrier means that those single points put the top's structure under the landing's, so that they show no barrier at that structure. In r²SCAN+rVV10 the opening holds the atom 2.9 eV more tightly than the perfect sheet does, so getting away costs more than passing.", "r²SCAN+rVV10": 0.02, "HSE06+rVV10": -0.03, "rev-vdW-DF2": 0.04, "RPBE": 0.03}, {"member": "Na", "note": "A trap lies on the path, out of which the atom has to climb about 1.3 eV in r²SCAN+rVV10, more than the barrier from above. On the way from below the atom meets a trap, out of which it has to climb about 1.3 eV in r²SCAN+rVV10, more than the barrier from that side. In r²SCAN+rVV10 the opening holds the atom 2.0 eV more tightly than the perfect sheet does, so getting away costs more than passing.", "r²SCAN+rVV10": 1.04, "HSE06+rVV10": 0.86, "rev-vdW-DF2": 1.06, "RPBE": 1.12}, {"member": "Mg", "note": "From above the atom relaxes as far as it does from below, so no barrier was found on the way in. What holds it back is the depth of its minimum. In r²SCAN+rVV10 the opening holds the atom 4.7 eV more tightly than the perfect sheet does, so getting away costs more than passing.", "r²SCAN+rVV10": 0.0}, {"member": "Al", "note": "From above the atom relaxes as far as it does from below, so no barrier was found on the way in. What holds it back is the depth of its minimum. In r²SCAN+rVV10 the opening holds the atom 6.0 eV more tightly than the perfect sheet does, so getting away costs more than passing.", "r²SCAN+rVV10": 0.0}, {"member": "K", "r²SCAN+rVV10": 2.77, "HSE06+rVV10": 2.49, "rev-vdW-DF2": 2.68, "RPBE": 2.93}, {"member": "Ca", "note": "A trap lies on the path, out of which the atom has to climb about 2.5 eV in r²SCAN+rVV10, more than the barrier from above. On the way from below the atom meets a trap, out of which it has to climb about 2.5 eV in r²SCAN+rVV10, more than the barrier from that side. In r²SCAN+rVV10 the cell's moment is 0 μB at the upper landing and 2 at the top, so the barrier assumes that the spin changes freely on the way. In r²SCAN+rVV10 the opening holds the atom 5.3 eV more tightly than the perfect sheet does, so getting away costs more than passing.", "r²SCAN+rVV10": 0.54, "HSE06+rVV10": 0.33, "rev-vdW-DF2": 0.57, "RPBE": 0.57}, {"member": "Sc", "note": "A trap lies on the path, out of which the atom has to climb about 4.7 eV in r²SCAN+rVV10, more than the barrier from above. On the way from below the atom meets a trap, out of which it has to climb about 4.7 eV in r²SCAN+rVV10, more than the barrier from that side. A negative barrier means that those single points put the top's structure under the landing's, so that they show no barrier at that structure. In r²SCAN+rVV10 the opening holds the atom 8.8 eV more tightly than the perfect sheet does, so getting away costs more than passing.", "r²SCAN+rVV10": 0.01, "HSE06+rVV10": -0.06, "rev-vdW-DF2": 0.03, "RPBE": 0.02}, {"member": "Ti", "note": "From above the atom relaxes as far as it does from below, so no barrier was found on the way in. What holds it back is the depth of its minimum. In r²SCAN+rVV10 the opening holds the atom 9.7 eV more tightly than the perfect sheet does, so getting away costs more than passing.", "r²SCAN+rVV10": 0.0}, {"member": "V", "note": "A trap lies on the path, out of which the atom has to climb about 6.0 eV in r²SCAN+rVV10, more than the barrier from above. On the way from below the atom meets a trap, out of which it has to climb about 6.0 eV in r²SCAN+rVV10, more than the barrier from that side. A negative barrier means that those single points put the top's structure under the landing's, so that they show no barrier at that structure. In r²SCAN+rVV10 the opening holds the atom 9.2 eV more tightly than the perfect sheet does, so getting away costs more than passing.", "r²SCAN+rVV10": 0.07, "HSE06+rVV10": 0.03, "rev-vdW-DF2": -0.04, "RPBE": 0.01}, {"member": "Cr", "note": "From above the atom relaxes as far as it does from below, so no barrier was found on the way in. What holds it back is the depth of its minimum. Another drop stopped further out, at a height of 3.1 Å and 6.5 eV higher in r²SCAN+rVV10, and the hop in from there wasn't climbed. In r²SCAN+rVV10 the opening holds the atom 7.8 eV more tightly than the perfect sheet does, so getting away costs more than passing.", "r²SCAN+rVV10": 0.0}, {"member": "Mn", "note": "A negative barrier means that those single points put the top's structure under the landing's, so that they show no barrier at that structure. In r²SCAN+rVV10 the opening holds the atom 7.0 eV more tightly than the perfect sheet does, so getting away costs more than passing.", "r²SCAN+rVV10": -0.01, "HSE06+rVV10": 0.05, "rev-vdW-DF2": -0.15, "RPBE": -0.13}, {"member": "Fe", "note": "From above the atom relaxes as far as it does from below, so no barrier was found on the way in. What holds it back is the depth of its minimum. In r²SCAN+rVV10 the opening holds the atom 6.5 eV more tightly than the perfect sheet does, so getting away costs more than passing.", "r²SCAN+rVV10": 0.0}, {"member": "Co", "note": "From above the atom relaxes as far as it does from below, so no barrier was found on the way in. What holds it back is the depth of its minimum. In r²SCAN+rVV10 the opening holds the atom 5.6 eV more tightly than the perfect sheet does, so getting away costs more than passing.", "r²SCAN+rVV10": 0.0}, {"member": "Ni", "note": "In r²SCAN+rVV10 the cell's moment is 0 μB at the upper landing and 4 at the top, so the barrier assumes that the spin changes freely on the way. In r²SCAN+rVV10 the opening holds the atom 4.4 eV more tightly than the perfect sheet does, so getting away costs more than passing. The program couldn't confirm that the top is a first-order saddle. At the top an electronic state lies 0.09 eV under the one that the band followed. Its energy is given, though the structure isn't that state's own saddle.", "r²SCAN+rVV10": 0.35, "HSE06+rVV10": 0.3, "rev-vdW-DF2": 0.4, "RPBE": 0.35}, {"member": "Cu", "note": "In r²SCAN+rVV10 the cell's moment is 1 μB at the upper landing and 3 at the top, so the barrier assumes that the spin changes freely on the way. In r²SCAN+rVV10 the opening holds the atom 3.8 eV more tightly than the perfect sheet does, so getting away costs more than passing.", "r²SCAN+rVV10": 0.08, "HSE06+rVV10": 0.04, "rev-vdW-DF2": 0.1, "RPBE": 0.08}, {"member": "Zn", "note": "From above the atom relaxes as far as it does from below, so no barrier was found on the way in. What holds it back is the depth of its minimum. In r²SCAN+rVV10 the opening holds the atom 3.0 eV more tightly than the perfect sheet does, so getting away costs more than passing.", "r²SCAN+rVV10": 0.0}, {"member": "Ga", "note": "From above the atom relaxes as far as it does from below, so no barrier was found on the way in. What holds it back is the depth of its minimum. Another drop stopped further out, at a height of 3.6 Å and 2.3 eV higher in r²SCAN+rVV10, and the hop in from there wasn't climbed. From below, another drop stopped further out, at a height of -3.6 Å and 2.3 eV higher in r²SCAN+rVV10, and the hop in from there wasn't climbed. In r²SCAN+rVV10 the opening holds the atom 4.0 eV more tightly than the perfect sheet does, so getting away costs more than passing.", "r²SCAN+rVV10": 0.0}, {"member": "Nb", "note": "A trap lies on the path, out of which the atom has to climb about 7.9 eV in r²SCAN+rVV10, more than the barrier from above. On the way from below the atom meets a trap, out of which it has to climb about 7.9 eV in r²SCAN+rVV10, more than the barrier from that side. A negative barrier means that those single points put the top's structure under the landing's, so that they show no barrier at that structure. In r²SCAN+rVV10 the opening holds the atom 11.5 eV more tightly than the perfect sheet does, so getting away costs more than passing.", "r²SCAN+rVV10": 0.01, "HSE06+rVV10": -0.04, "rev-vdW-DF2": -0.02, "RPBE": 0.01}, {"member": "Mo", "note": "A trap lies on the path, out of which the atom has to climb about 8.0 eV in r²SCAN+rVV10, more than the barrier from above. On the way from below the atom meets a trap, out of which it has to climb about 8.0 eV in r²SCAN+rVV10, more than the barrier from that side. A negative barrier means that those single points put the top's structure under the landing's, so that they show no barrier at that structure. In r²SCAN+rVV10 the opening holds the atom 11.3 eV more tightly than the perfect sheet does, so getting away costs more than passing.", "r²SCAN+rVV10": 0.01, "HSE06+rVV10": -0.04, "rev-vdW-DF2": 0.03, "RPBE": 0.03}, {"member": "Ru", "note": "A trap lies on the path, out of which the atom has to climb about 5.7 eV in r²SCAN+rVV10, more than the barrier from above. On the way from below the atom meets a trap, out of which it has to climb about 5.7 eV in r²SCAN+rVV10, more than the barrier from that side. In r²SCAN+rVV10 the opening holds the atom 8.0 eV more tightly than the perfect sheet does, so getting away costs more than passing. The program couldn't confirm that the top is a first-order saddle.", "r²SCAN+rVV10": 0.37, "HSE06+rVV10": 0.36, "rev-vdW-DF2": 0.34, "RPBE": 0.38}, {"member": "Pd", "note": "In r²SCAN+rVV10 the opening holds the atom 4.1 eV more tightly than the perfect sheet does, so getting away costs more than passing.", "r²SCAN+rVV10": 0.04, "HSE06+rVV10": 0.04, "rev-vdW-DF2": 0.04, "RPBE": 0.04}, {"member": "Ag", "note": "In r²SCAN+rVV10 the opening holds the atom 2.6 eV more tightly than the perfect sheet does, so getting away costs more than passing.", "r²SCAN+rVV10": 0.04, "HSE06+rVV10": 0.06, "rev-vdW-DF2": 0.03, "RPBE": 0.03}, {"member": "Cd", "note": "From above the atom relaxes as far as it does from below, so no barrier was found on the way in. What holds it back is the depth of its minimum. Another drop stopped further out, at a height of 4.5 Å and 2.1 eV higher in r²SCAN+rVV10, and the hop in from there wasn't climbed. From below, another drop stopped further out, at a height of -4.4 Å and 2.1 eV higher in r²SCAN+rVV10, and the hop in from there wasn't climbed. In r²SCAN+rVV10 the opening holds the atom 2.2 eV more tightly than the perfect sheet does, so getting away costs more than passing.", "r²SCAN+rVV10": 0.0}, {"member": "In", "note": "A trap lies on the path, out of which the atom has to climb about 1.8 eV in r²SCAN+rVV10, more than the barrier from above. On the way from below the atom meets a trap, out of which it has to climb about 1.8 eV in r²SCAN+rVV10, more than the barrier from that side. In r²SCAN+rVV10 the opening holds the atom 3.4 eV more tightly than the perfect sheet does, so getting away costs more than passing.", "r²SCAN+rVV10": 0.19, "HSE06+rVV10": 0.08, "rev-vdW-DF2": 0.32, "RPBE": 0.46}, {"member": "Sn", "note": "A trap lies on the path, out of which the atom has to climb about 2.2 eV in r²SCAN+rVV10, more than the barrier from above. On the way from below the atom meets a trap, out of which it has to climb about 2.2 eV in r²SCAN+rVV10, more than the barrier from that side. In r²SCAN+rVV10 the cell's moment is 0 μB at the upper landing and 2 at the top, so the barrier assumes that the spin changes freely on the way. In r²SCAN+rVV10 the opening holds the atom 3.8 eV more tightly than the perfect sheet does, so getting away costs more than passing.", "r²SCAN+rVV10": 0.84, "HSE06+rVV10": 0.65, "rev-vdW-DF2": 0.83, "RPBE": 0.96}, {"member": "Sb", "note": "A trap lies on the path, out of which the atom has to climb about 2.6 eV in r²SCAN+rVV10, more than the barrier from above. On the way from below the atom meets a trap, out of which it has to climb about 2.6 eV in r²SCAN+rVV10, more than the barrier from that side. In r²SCAN+rVV10 the cell's moment is 3 μB at the upper landing and 1 at the top, so the barrier assumes that the spin changes freely on the way. In r²SCAN+rVV10 the opening holds the atom 3.4 eV more tightly than the perfect sheet does, so getting away costs more than passing.", "r²SCAN+rVV10": 1.21, "HSE06+rVV10": 1.13, "rev-vdW-DF2": 1.15, "RPBE": 1.3}, {"member": "Cs", "r²SCAN+rVV10": 5.08, "HSE06+rVV10": 4.51, "rev-vdW-DF2": 4.82, "RPBE": 5.42}, {"member": "Hf", "note": "From above the atom relaxes as far as it does from below, so no barrier was found on the way in. What holds it back is the depth of its minimum. From below, another drop stopped further out, at a height of -2.3 Å and 7.3 eV higher in r²SCAN+rVV10, and the hop in from there wasn't climbed. In r²SCAN+rVV10 the opening holds the atom 11.4 eV more tightly than the perfect sheet does, so getting away costs more than passing.", "r²SCAN+rVV10": 0.0}, {"member": "Ta", "note": "From above the atom relaxes as far as it does from below, so no barrier was found on the way in. What holds it back is the depth of its minimum. In r²SCAN+rVV10 the opening holds the atom 12.6 eV more tightly than the perfect sheet does, so getting away costs more than passing.", "r²SCAN+rVV10": 0.0}, {"member": "W", "note": "From above the atom relaxes as far as it does from below, so no barrier was found on the way in. What holds it back is the depth of its minimum. In r²SCAN+rVV10 the opening holds the atom 12.7 eV more tightly than the perfect sheet does, so getting away costs more than passing.", "r²SCAN+rVV10": 0.0}, {"member": "Re", "note": "From above the atom relaxes as far as it does from below, so no barrier was found on the way in. What holds it back is the depth of its minimum.", "r²SCAN+rVV10": 0.0}, {"member": "Ir", "note": "A trap lies on the path, out of which the atom has to climb about 4.5 eV in r²SCAN+rVV10, more than the barrier from above. On the way from below the atom meets a trap, out of which it has to climb about 4.5 eV in r²SCAN+rVV10, more than the barrier from that side. In r²SCAN+rVV10 the opening holds the atom 7.3 eV more tightly than the perfect sheet does, so getting away costs more than passing.", "r²SCAN+rVV10": 0.12, "HSE06+rVV10": 0.2, "rev-vdW-DF2": 0.11, "RPBE": 0.14}, {"member": "Pt", "note": "In r²SCAN+rVV10 the opening holds the atom 5.4 eV more tightly than the perfect sheet does, so getting away costs more than passing.", "r²SCAN+rVV10": 0.13, "HSE06+rVV10": 0.15, "rev-vdW-DF2": 0.11, "RPBE": 0.12}, {"member": "Au", "note": "On the way from below the atom meets a trap, out of which it has to climb about 0.3 eV in r²SCAN+rVV10, more than the barrier from that side. A negative barrier means that those single points put the top's structure under the landing's, so that they show no barrier at that structure. In r²SCAN+rVV10 the opening holds the atom 3.0 eV more tightly than the perfect sheet does, so getting away costs more than passing.", "r²SCAN+rVV10": 0.01, "HSE06+rVV10": 0.02, "rev-vdW-DF2": -0.03, "RPBE": 0.0}, {"member": "Pb", "note": "A trap lies on the path, out of which the atom has to climb about 1.6 eV in r²SCAN+rVV10, more than the barrier from above. On the way from below the atom meets a trap, out of which it has to climb about 1.6 eV in r²SCAN+rVV10, more than the barrier from that side. In r²SCAN+rVV10 the cell's moment is 0 μB at the upper landing and 2 at the top, so the barrier assumes that the spin changes freely on the way. In r²SCAN+rVV10 the opening holds the atom 2.5 eV more tightly than the perfect sheet does, so getting away costs more than passing.", "r²SCAN+rVV10": 1.31, "HSE06+rVV10": 1.09, "rev-vdW-DF2": 1.25, "RPBE": 1.47}, {"member": "Bi", "note": "A trap lies on the path, out of which the atom has to climb about 2.5 eV in r²SCAN+rVV10, more than the barrier from above. On the way from below the atom meets a trap, out of which it has to climb about 2.4 eV in r²SCAN+rVV10, more than the barrier from that side. In r²SCAN+rVV10 the cell's moment is 3 μB at the upper landing and 1 at the top, so the barrier assumes that the spin changes freely on the way. In r²SCAN+rVV10 the opening holds the atom 2.8 eV more tightly than the perfect sheet does, so getting away costs more than passing.", "r²SCAN+rVV10": 1.39, "HSE06+rVV10": 1.3, "rev-vdW-DF2": 1.24, "RPBE": 1.44}], "agreement": {"margin": 0.1, "all methods": {"on_each_member's_sign": {"agree": 12, "disagree": 0, "too_close_to_tell": 11}, "on_each_pair's_order": {"agree": 174, "too_close_to_tell": 76}}, "HSE06+rVV10 against r²SCAN+rVV10": {"on_each_member's_sign": {"agree": 12, "disagree": 0, "too_close_to_tell": 11}, "on_each_pair's_order": {"agree": 183, "disagree": 0, "too_close_to_tell": 70}, "mean_difference": -0.0913, "mean_absolute_difference_as_percent_of_the_mean_size": 15.9, "mean_absolute_difference_in_changes_between_members_as_percent_of_their_mean_size": 13.9}, "rev-vdW-DF2 against r²SCAN+rVV10": {"on_each_member's_sign": {"agree": 13, "disagree": 0, "too_close_to_tell": 10}, "on_each_pair's_order": {"agree": 184, "disagree": 0, "too_close_to_tell": 69}, "mean_difference": -0.0309, "mean_absolute_difference_as_percent_of_the_mean_size": 8.5, "mean_absolute_difference_in_changes_between_members_as_percent_of_their_mean_size": 8.5}, "RPBE against r²SCAN+rVV10": {"on_each_member's_sign": {"agree": 13, "disagree": 0, "too_close_to_tell": 10}, "on_each_pair's_order": {"agree": 188, "disagree": 1, "too_close_to_tell": 64}, "mean_difference": 0.0504, "mean_absolute_difference_as_percent_of_the_mean_size": 10.1, "mean_absolute_difference_in_changes_between_members_as_percent_of_their_mean_size": 10.4}}}, {"quantity": "the atom's binding energy in the deepest minimum that was found at the opening with the sheet's atoms in their places, from the free atom (positive where it binds), in eV", "methods_and_checks": ["Plane-wave PAW DFT in our DFT code, on a neutral, free-standing sheet. r²SCAN+rVV10 (in TaS₂ and NbS₂, rev-vdW-DF2) relaxed the minima and paths, which the learned potential PET-MAD-S 1.6 proposed, and the other functionals are single points at its structures. The barriers are unchecked, as we found no measured one for a metal's passage through a known opening. Against related measurements, mostly on supported sheets or bulk crystals, r²SCAN+rVV10 missed two of our marks. Taking a top under the free atom's energy plus 0.3 eV as passable, it gave 4 of 5 reported outcomes (3 of them inferred with DFT's help), but not the only one that was blocked, Au at bilayer silica. For K on graphene it gave a binding 46% (0.46 eV) stronger, and a height just over 7% lower, than those on graphite, against marks of 25% and 7%. It met our marks on 6 bond lengths in graphene's holes (1.2% off on average; 4 are EXAFS fits of N-doped carbon powders) and on adatoms' sites and magnetism (5 of 6 right, but not Co's site). The search can miss a lower path or minimum. A second one, with other random starts and twice the effort, moved 5 of 58 random cases' barriers by over 0.1 eV: one down by 0.4 eV (53%), and four up by 8 to 14%. Another learned potential led DFT to a barrier over 0.1 eV lower in 2 of 27 (by 4 to 5%), and to such a deeper minimum in 1 of 28 (by 7% of its binding). Cells about twice as large moved 10 barriers by 0.05 eV on average (1.5% of their mean, but 45% of the smallest), and their binding energies by up to 7%, though the cases that depend most on the k-mesh weren't among them. In 4 cases VASP, on the same structures, differed by up to 0.02 eV in the barrier (at most 8%) and up to 0.13 eV in the binding energy (29% of that one)."], "members": [{"member": "Li", "r²SCAN+rVV10": 4.09, "HSE06+rVV10": 4.3, "rev-vdW-DF2": 3.78, "RPBE": 3.56}, {"member": "Na", "r²SCAN+rVV10": 2.81, "HSE06+rVV10": 2.94, "rev-vdW-DF2": 2.29, "RPBE": 1.94}, {"member": "Mg", "r²SCAN+rVV10": 4.99, "HSE06+rVV10": 5.24, "rev-vdW-DF2": 4.09, "RPBE": 3.8}, {"member": "Al", "r²SCAN+rVV10": 6.91, "HSE06+rVV10": 7.45, "rev-vdW-DF2": 6.09, "RPBE": 5.74}, {"member": "K", "r²SCAN+rVV10": 2.95, "rev-vdW-DF2": 2.55, "RPBE": 2.18}, {"member": "Ca", "r²SCAN+rVV10": 6.26, "HSE06+rVV10": 6.38, "rev-vdW-DF2": 5.48, "RPBE": 4.72}, {"member": "Sc", "r²SCAN+rVV10": 10.37, "HSE06+rVV10": 10.64, "rev-vdW-DF2": 9.71, "RPBE": 8.96}, {"member": "Ti", "r²SCAN+rVV10": 11.27, "HSE06+rVV10": 11.51, "rev-vdW-DF2": 11.25, "RPBE": 10.46}, {"member": "V", "r²SCAN+rVV10": 10.72, "HSE06+rVV10": 10.43, "rev-vdW-DF2": 11.0, "RPBE": 10.15}, {"member": "Cr", "r²SCAN+rVV10": 8.71, "HSE06+rVV10": 8.39, "rev-vdW-DF2": 9.25, "RPBE": 8.37}, {"member": "Mn", "r²SCAN+rVV10": 7.52, "HSE06+rVV10": 6.92, "rev-vdW-DF2": 7.95, "RPBE": 7.12}, {"member": "Fe", "r²SCAN+rVV10": 7.77, "HSE06+rVV10": 7.39, "rev-vdW-DF2": 7.56, "RPBE": 6.79}, {"member": "Co", "r²SCAN+rVV10": 7.29, "HSE06+rVV10": 6.47, "rev-vdW-DF2": 7.43, "RPBE": 6.53}, {"member": "Ni", "note": "The program couldn't confirm that the top is a first-order saddle. At the top an electronic state lies 0.09 eV under the one that the band followed. Its energy is given, though the structure isn't that state's own saddle.", "r²SCAN+rVV10": 7.0, "HSE06+rVV10": 6.42, "rev-vdW-DF2": 6.76, "RPBE": 5.9}, {"member": "Cu", "r²SCAN+rVV10": 5.07, "HSE06+rVV10": 4.76, "rev-vdW-DF2": 4.28, "RPBE": 3.62}, {"member": "Zn", "r²SCAN+rVV10": 3.17, "HSE06+rVV10": 3.49, "rev-vdW-DF2": 2.22, "RPBE": 1.73}, {"member": "Ga", "r²SCAN+rVV10": 4.96, "HSE06+rVV10": 5.52, "rev-vdW-DF2": 4.16, "RPBE": 3.59}, {"member": "Nb", "r²SCAN+rVV10": 13.21, "HSE06+rVV10": 13.9, "rev-vdW-DF2": 13.33, "RPBE": 12.22}, {"member": "Mo", "r²SCAN+rVV10": 11.99, "HSE06+rVV10": 12.59, "rev-vdW-DF2": 12.41, "RPBE": 11.18}, {"member": "Ru", "note": "The program couldn't confirm that the top is a first-order saddle.", "r²SCAN+rVV10": 10.2, "HSE06+rVV10": 10.4, "rev-vdW-DF2": 10.42, "RPBE": 9.14}, {"member": "Pd", "r²SCAN+rVV10": 6.35, "HSE06+rVV10": 6.17, "rev-vdW-DF2": 5.7, "RPBE": 4.59}, {"member": "Ag", "r²SCAN+rVV10": 3.34, "HSE06+rVV10": 3.45, "rev-vdW-DF2": 2.7, "RPBE": 1.76}, {"member": "Cd", "r²SCAN+rVV10": 2.39, "HSE06+rVV10": 2.8, "rev-vdW-DF2": 1.45, "RPBE": 0.72}, {"member": "In", "r²SCAN+rVV10": 4.36, "HSE06+rVV10": 4.97, "rev-vdW-DF2": 3.49, "RPBE": 2.74}, {"member": "Sn", "r²SCAN+rVV10": 4.82, "HSE06+rVV10": 5.59, "rev-vdW-DF2": 4.29, "RPBE": 3.43}, {"member": "Sb", "r²SCAN+rVV10": 3.65, "HSE06+rVV10": 4.5, "rev-vdW-DF2": 3.58, "RPBE": 2.57}, {"member": "Cs", "r²SCAN+rVV10": 3.15, "HSE06+rVV10": 3.23, "rev-vdW-DF2": 2.74, "RPBE": 2.3}, {"member": "Hf", "r²SCAN+rVV10": 13.21, "HSE06+rVV10": 13.85, "rev-vdW-DF2": 12.4, "RPBE": 11.53}, {"member": "Ta", "r²SCAN+rVV10": 14.54, "HSE06+rVV10": 15.2, "rev-vdW-DF2": 14.05, "RPBE": 13.11}, {"member": "W", "r²SCAN+rVV10": 13.92, "HSE06+rVV10": 14.68, "rev-vdW-DF2": 14.0, "RPBE": 12.79}, {"member": "Re", "r²SCAN+rVV10": 11.95, "HSE06+rVV10": 12.36, "rev-vdW-DF2": 11.75, "RPBE": 10.62}, {"member": "Ir", "r²SCAN+rVV10": 9.84, "HSE06+rVV10": 10.34, "rev-vdW-DF2": 9.75, "RPBE": 8.46}, {"member": "Pt", "r²SCAN+rVV10": 8.11, "HSE06+rVV10": 8.35, "rev-vdW-DF2": 7.61, "RPBE": 6.41}, {"member": "Au", "r²SCAN+rVV10": 3.9, "HSE06+rVV10": 4.14, "rev-vdW-DF2": 3.22, "RPBE": 2.11}, {"member": "Pb", "r²SCAN+rVV10": 3.39, "HSE06+rVV10": 4.14, "rev-vdW-DF2": 3.11, "RPBE": 2.03}, {"member": "Bi", "r²SCAN+rVV10": 3.05, "HSE06+rVV10": 3.99, "rev-vdW-DF2": 3.1, "RPBE": 1.98}]}]}